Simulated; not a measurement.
{"formula": "Tb5Si3B", "space_group": "P6_3/mcm", "property": "surface energy and work function", "of": {"face": "(1 1 -2 2)", "termination": "Si, with 2 Tb at 0.10 Å beneath it as cut"}, "method": {"name": "r²SCAN on a slab", "program": "our DFT code"}, "notes": ["The cut breaks 18.9 Tb–Si (2.99 to 3.48 Å), 12.6 Tb–Tb (3.20 to 3.70 Å) and 3.8 Tb–B (2.60 Å) bonds per nm², for the two new faces together.", "The slab is bare and stoichiometric. A learned potential (PET-OMat) chose its cut and starting positions, from which r²SCAN relaxed it, with its middle held.", "The remaining notes are on the crystal's structure and ground state.", "Tb is calculated as trivalent, with its 4f electrons held in the core, so their moment and levels are left out. Its PAW file is pslibrary's, regenerated with an added f projector that was set by agreement with VASP."], "caution": "Some of these results are doubtful; see the notes after them.", "values": {"surface_energy_J_per_m2": null, "work_function_eV": null}, "structure": {"cell": {"a": 8.579, "c": 6.397}, "sites": [["Tb", "4d", "1/3", "2/3", 0], ["Tb", "6g", 0.2393, 0, 0.25], ["Si", "6g", 0.6005, 0, 0.25], ["B", "2b", 0, 0, 0]], "relaxed_in": "r²SCAN", "starting_structure": "a calculated one from the Materials Project", "slab": {"atoms": 90, "thickness_A": 12.8, "surface_cell": {"a": 10.7, "b": 14.86, "gamma": 90.0}}}, "ground_state": {"method": "r²SCAN", "program": "our DFT code", "energy_above_hull_meV_per_atom": 166, "magnetic_order_without_4f_moments": "none"}, "notes_on_the_results": {"notes": ["More than 3.5 Å below the face, neighbouring atoms move 0.5 Å against each other as the slab relaxes, so it may no longer be a piece of this crystal. So its figures are unreliable, and none is given as a value."], "on_the_method": {"known_error": "None applies, since it gives no value."}}, "run_times": {"this_property": ["The learned potential PET-OMat, first guess at the structure, which DFT may not use (18 atoms): 7 s on 4 vCPUs (Intel Xeon).", "The learned potential PET-OMat, screening and relaxations of candidate slabs, 3 runs (at most 112 atoms): from 1.7 min (1 face) to 8.0 min (12 faces) on 16 vCPUs (AMD EPYC), summing to 12 min.", "Our DFT code, r²SCAN relaxation in a fixed cell, 4 runs (cell with vacuum): from 43 s (36 atoms, 30 k-points, 4 steps) to 2.2 min (90 atoms, 12 k-points, 6 steps) on 16 vCPUs, summing to 6.3 min.", "Our DFT code, r²SCAN single point, 8 runs: from 12 s (18 atoms, 539 k-points) to 4.5 min (90 atoms, 24 k-points, cell with vacuum) on 16 vCPUs, summing to 15 min.", "Together these used 8.7 vCPU-hours.", "These runs were for 4 cuts of its faces together."]}}